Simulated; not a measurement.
{"material": "amorphous SiO₂/largely crystalline HfO₂ with an oxide layer of 75% V and 25% Ta", "family": "dipole layers between amorphous silica and largely crystalline hafnia", "design": {"dopant": "Ta", "codopant": "V", "share": 75}, "added_cations_1e14_per_cm2": {"Ta": 1.81, "V": 5.44}, "method": "Learned potentials made this structure. NEP89 quenched the two films, and PET-MAD relaxed them, and then, with every mass set to 25 u, melted the middle of the stack at 5000 K, held it at 3200 K for 4.5 ps, cooled it to 1400 K in 9 ps and then to 100 K, and relaxed it. r²SCAN at 500 eV (PAW, Γ point, dipole correction) then relaxed it for up to 12 steps, towards 0.12 eV/Å. Atoms tagged 0 stayed where the potentials put them, and those tagged 2 moved as one body. The undoped stacks' and crystalline oxides' values were calculated beforehand in the DFT code, with the same PAW files. A threshold shift is the vacuum step of a blank, which is the same stack with a layer of HfO₂, less this stack's.", "check_against_measurements": "This method missed its check: for six elements, differences between mean shifts were 0.32 V off, where 0.25 was allowed and predicting no change gives 0.44. That supports a large change's direction, and not its size. The other quantities are unchecked. No measured shift was compared for V.", "limits": "There is no silicon channel, gate metal or fixed charge, and the layer was put at the interface by hand. The potentials have no explicit long-range electrostatics. PET-MAD's energies favour large dipoles more than r²SCAN's do, so it probably exaggerates differences between layers. The slab's free faces can set its gap. The melt's height is fixed by an assumed volume for each oxide, which the added thickness mostly repeats.", "note": "This is one small glass. Its step scatters from glass to glass by 0.6 to 1.2 V, depending on the layer, so only the mean of many is a prediction. A state's shares are as the DFT code divides it among the atoms, and another division would give other shares.", "zero_of_the_shifts": "The blank only adds HfO₂ to HfO₂, which should shift nothing, yet its vacuum step lies 0.26 ± 0.05 V from that of the stack with no layer, for an unknown cause. So the zero of these shifts is unsure by about that much, and those from the blank were mostly more negative than the measured ones.", "threshold_shift_of_all_cells_V": {"mean": -0.383, "standard_error": 0.068, "cells": 124, "mean_from_the_stack_with_no_layer": -0.123}, "r2SCAN": {"vacuum_step_hafnia_less_silica_eV": -0.92, "slab_gap_eV": 2.062, "highest_filled_state_shares": {"O": 0.96, "Si": 0.0, "Hf": 0.04, "V": 0.0, "Ta": 0.0}, "lowest_empty_state_shares": {"O": 0.24, "Si": 0.01, "Hf": 0.01, "V": 0.75, "Ta": 0.0}, "threshold_shift_V": -0.902, "largest_force_left_eV_per_angstrom": 0.087, "dopants": {"Ta": {"effective_coordination_number": 5.4, "oxygen_bond_angstrom": 1.974, "share_of_its_oxygens_on_Si": 0.0, "share_of_its_oxygens_on_Hf": 0.91}, "V": {"effective_coordination_number": 3.9, "oxygen_bond_angstrom": 1.712, "share_of_its_oxygens_on_Si": 0.29, "share_of_its_oxygens_on_Hf": 0.54}}, "Si_O_Si_bridges": 44, "oxygens_on_one_Si": 8, "O_O_bonds": 0}, "structure_from_the_learned_potentials": {"cell_angstrom": [10.5, 10.5, 30.0], "elements": "O O Si O O O O O O Si Si Si Si O O Si O Si O O O Si Si O O Si O O Si O O O O Si O Si Si O O Si O O O O O O O O Si O O O Si O O O O Si Si Si Si O Si Si O O O O O Si O O Hf O O Hf O Hf Hf O O O Hf Hf O O Hf O Hf O Hf O O O Hf O Hf O O O O O Hf O O O O O O O O O O O O O O O O Hf O O Hf Hf O O O Hf O O Hf Hf O O O Hf O O Hf Hf O Hf Hf Hf O O O O V O O O V O O V O O O O O Ta V O O Ta V O O O V O", "tags": "1100100101001000111011101110101010011110011010010110010101100001001110102121212121212111222222121111122122221112111121111112112222112222122121221111111111111111111111111111", "positions_angstrom": [[10.411, 2.974, 12.852], [4.237, 8.5, 9.98], [0.344, 5.976, 6.272], [9.718, 9.804, 5.46], [2.908, 2.056, 8.878], [4.152, 6.838, 7.959], [7.251, 0.693, 5.345], [9.24, 4.157, 10.849], [0.529, 8.757, 7.579], [7.618, 0.396, 11.201], [0.458, 9.596, 8.951], [3.5, 6.407, 6.532], [5.708, 4.929, 12.525], [6.832, 5.11, 6.822], [0.654, 3.058, 8.004], [5.507, 4.121, 6.69], [6.982, 0.072, 9.757], [9.24, 8.469, 11.322], [7.814, 5.587, 9.183], [6.113, 8.684, 7.964], [0.742, 2.396, 10.506], [4.063, 3.143, 9.31], [8.289, 5.469, 10.72], [4.323, 5.068, 6.075], [10.207, 8.514, 12.629], [2.791, 8.343, 10.759], [5.644, 3.362, 12.862], [5.189, 3.599, 8.198], [1.287, 2.027, 9.034], [5.562, 2.706, 5.818], [7.016, 5.287, 11.686], [8.28, 10.356, 7.548], [8.837, 1.495, 11.18], [6.818, 10.139, 8.231], [4.544, 0.043, 5.428], [0.869, 4.177, 13.394], [2.915, 5.309, 11.151], [3.432, 2.0, 15.548], [9.727, 9.127, 9.908], [5.759, 1.071, 5.982], [3.595, 9.379, 7.579], [3.142, 6.96, 14.12], [4.898, 2.482, 10.53], [9.48, 6.137, 7.202], [7.024, 8.183, 17.418], [8.721, 3.647, 7.552], [3.735, 7.748, 5.57], [1.739, 9.217, 9.909], [0.486, 8.895, 5.945], [3.599, 2.635, 18.033], [8.944, 6.895, 11.102], [1.92, 6.02, 6.75], [4.563, 8.34, 8.383], [6.444, 0.997, 12.115], [1.916, 9.595, 5.5], [3.159, 4.402, 9.831], [0.292, 7.362, 5.376], [2.69, 8.531, 13.931], [5.218, 2.03, 12.049], [8.717, 0.44, 6.077], [3.476, 9.358, 5.951], [0.119, 4.393, 5.793], [10.071, 3.192, 6.787], [9.887, 2.733, 11.336], [9.642, 1.796, 6.075], [0.574, 0.648, 8.575], [2.844, 8.824, 12.328], [7.424, 0.002, 18.627], [3.955, 1.359, 12.78], [8.234, 5.179, 7.689], [8.013, 9.432, 11.772], [5.866, 0.78, 7.578], [6.675, 5.967, 23.128], [1.274, 9.18, 18.79], [4.926, 7.081, 22.838], [5.35, 9.03, 16.751], [6.673, 4.594, 24.601], [4.926, 9.711, 20.492], [1.427, 3.304, 24.229], [9.814, 8.715, 16.456], [3.176, 4.595, 24.599], [6.67, 0.553, 21.01], [8.426, 8.554, 24.224], [6.691, 1.812, 19.195], [1.428, 9.809, 22.642], [8.117, 4.533, 15.336], [8.549, 4.275, 20.481], [1.161, 6.764, 19.602], [3.174, 5.967, 23.126], [3.175, 9.844, 24.6], [10.176, 0.721, 23.125], [10.176, 4.597, 24.601], [3.176, 2.154, 24.655], [6.676, 7.404, 24.653], [1.565, 9.989, 20.513], [1.427, 4.558, 22.645], [8.351, 10.126, 16.768], [10.082, 5.614, 21.07], [10.199, 6.049, 16.441], [6.445, 3.429, 20.356], [1.639, 1.35, 19.442], [8.424, 4.559, 22.646], [8.426, 3.303, 24.228], [4.468, 8.903, 18.541], [10.176, 2.156, 24.653], [3.175, 7.403, 24.651], [4.926, 1.832, 22.838], [10.176, 7.406, 24.652], [1.566, 3.911, 14.796], [6.61, 8.537, 20.502], [8.219, 5.437, 18.943], [8.424, 9.808, 22.64], [8.593, 2.282, 19.693], [2.263, 7.275, 17.319], [3.27, 0.54, 21.04], [3.184, 8.552, 20.67], [8.425, 7.083, 22.837], [3.132, 5.739, 20.903], [6.757, 5.846, 21.039], [5.049, 4.838, 20.549], [1.93, 4.555, 18.567], [3.605, 3.208, 20.554], [8.347, 9.807, 20.375], [6.675, 0.718, 23.128], [10.308, 5.409, 13.701], [4.833, 0.888, 19.224], [10.175, 9.847, 24.594], [1.427, 8.554, 24.225], [4.925, 9.805, 22.644], [1.427, 1.835, 22.838], [7.184, 7.092, 19.152], [0.397, 7.684, 17.856], [4.927, 4.556, 22.643], [6.676, 2.154, 24.654], [6.676, 9.845, 24.6], [4.926, 8.551, 24.227], [8.724, 7.33, 14.567], [8.425, 1.834, 22.837], [3.175, 0.718, 23.129], [2.39, 3.522, 16.57], [1.425, 7.084, 22.836], [3.216, 7.267, 19.068], [10.175, 5.969, 23.129], [4.927, 3.303, 24.227], [8.482, 1.627, 15.958], [6.685, 2.887, 17.456], [5.067, 7.251, 15.964], [8.977, 8.18, 19.354], [8.096, 3.137, 16.509], [9.327, 3.45, 17.586], [0.101, 3.453, 20.14], [4.384, 5.48, 11.805], [3.365, 1.929, 19.508], [9.753, 0.43, 18.106], [9.1, 10.088, 14.525], [3.202, 0.867, 14.317], [1.23, 8.635, 14.621], [1.657, 0.798, 14.005], [1.897, 4.622, 12.212], [2.356, 6.771, 10.748], [0.948, 2.327, 17.114], [10.415, 2.052, 18.641], [4.391, 6.108, 15.0], [3.896, 4.873, 15.986], [5.043, 6.237, 19.059], [1.325, 4.998, 20.304], [9.951, 8.723, 14.405], [3.685, 9.572, 14.781], [10.16, 0.145, 20.949], [5.726, 5.672, 13.969], [9.308, 5.795, 15.07], [6.482, 10.37, 16.026]]}, "structure_after_r2SCAN": {"cell_angstrom": [10.5, 10.5, 30.0], "elements": "O O Si O O O O O O Si Si Si Si O O Si O Si O O O Si Si O O Si O O Si O O O O Si O Si Si O O Si O O O O O O O O Si O O O Si O O O O Si Si Si Si O Si Si O O O O O Si O O Hf O O Hf O Hf Hf O O O Hf Hf O O Hf O Hf O Hf O O O Hf O Hf O O O O O Hf O O O O O O O O O O O O O O O O Hf O O Hf Hf O O O Hf O O Hf Hf O O O Hf O O Hf Hf O Hf Hf Hf O O O O V O O O V O O V O O O O O Ta V O O Ta V O O O V O", "tags": "1100100101001000111011101110101010011110011010010110010101100001001110102121212121212111222222121111122122221112111121111112112222112222122121221111111111111111111111111111", "positions_angstrom": [[10.46, 3.103, 12.822], [4.272, 8.54, 9.968], [0.344, 5.976, 6.272], [9.718, 9.804, 5.46], [2.914, 2.062, 8.868], [4.152, 6.838, 7.959], [7.251, 0.693, 5.345], [9.351, 4.203, 10.762], [0.529, 8.757, 7.579], [7.653, 0.415, 11.199], [0.458, 9.596, 8.951], [3.5, 6.407, 6.532], [5.818, 4.939, 12.498], [6.832, 5.11, 6.822], [0.654, 3.058, 8.004], [5.507, 4.121, 6.69], [7.017, 0.071, 9.756], [9.296, 8.512, 11.29], [7.833, 5.612, 9.18], [6.113, 8.684, 7.964], [0.773, 2.373, 10.509], [4.073, 3.142, 9.296], [8.378, 5.499, 10.695], [4.323, 5.068, 6.075], [10.396, 8.635, 12.477], [2.834, 8.386, 10.745], [5.713, 3.372, 12.817], [5.189, 3.599, 8.198], [1.294, 2.023, 9.026], [5.562, 2.706, 5.818], [7.153, 5.263, 11.696], [8.28, 10.356, 7.548], [8.844, 1.554, 11.199], [6.818, 10.139, 8.231], [4.544, 0.043, 5.428], [0.99, 4.277, 13.294], [3.05, 5.346, 11.104], [3.572, 2.117, 15.492], [9.696, 9.158, 9.851], [5.759, 1.071, 5.982], [3.595, 9.379, 7.579], [3.387, 7.084, 14.028], [4.932, 2.488, 10.495], [9.48, 6.137, 7.202], [7.298, 8.553, 17.159], [8.721, 3.647, 7.552], [3.735, 7.748, 5.57], [1.733, 9.204, 9.906], [0.486, 8.895, 5.945], [3.923, 3.061, 17.852], [9.011, 6.934, 11.086], [1.92, 6.02, 6.75], [4.563, 8.34, 8.383], [6.449, 0.983, 12.096], [1.916, 9.595, 5.5], [3.217, 4.443, 9.774], [0.292, 7.362, 5.376], [2.878, 8.628, 13.859], [5.256, 2.05, 12.013], [8.717, 0.44, 6.077], [3.476, 9.358, 5.951], [0.119, 4.393, 5.793], [10.071, 3.192, 6.787], [9.926, 2.775, 11.322], [9.642, 1.796, 6.075], [0.574, 0.648, 8.575], [2.965, 8.948, 12.269], [7.508, 0.417, 18.307], [3.951, 1.436, 12.72], [8.234, 5.179, 7.689], [8.072, 9.46, 11.786], [5.866, 0.78, 7.578], [6.973, 6.419, 22.859], [1.649, 9.494, 18.582], [5.225, 7.532, 22.568], [5.555, 9.297, 16.453], [6.972, 5.046, 24.331], [5.266, 10.14, 20.237], [1.726, 3.755, 23.959], [10.045, 9.07, 16.246], [3.475, 5.046, 24.33], [6.956, 0.998, 20.726], [8.725, 9.005, 23.955], [6.864, 2.249, 18.893], [1.727, 10.26, 22.373], [8.464, 4.782, 15.111], [8.793, 4.662, 20.241], [1.464, 7.042, 19.242], [3.473, 6.419, 22.857], [3.474, 10.296, 24.331], [10.474, 1.172, 22.855], [10.474, 5.048, 24.332], [3.475, 2.605, 24.386], [6.975, 7.855, 24.384], [1.884, 10.397, 20.28], [1.726, 5.01, 22.376], [8.503, 10.4, 16.567], [10.379, 6.002, 20.784], [10.521, 6.373, 16.227], [6.643, 3.873, 20.029], [1.929, 1.733, 19.238], [8.723, 5.01, 22.376], [8.725, 3.755, 23.959], [4.761, 9.337, 18.279], [10.475, 2.607, 24.383], [3.474, 7.855, 24.382], [5.225, 2.284, 22.569], [10.475, 7.858, 24.383], [1.644, 4.021, 14.713], [6.932, 8.99, 20.225], [8.524, 5.824, 18.703], [8.723, 10.26, 22.371], [8.765, 2.633, 19.484], [2.626, 7.67, 17.034], [3.561, 0.978, 20.799], [3.509, 8.984, 20.471], [8.724, 7.534, 22.568], [3.382, 6.186, 20.613], [7.046, 6.268, 20.768], [5.304, 5.294, 20.294], [1.978, 4.701, 18.319], [3.738, 3.702, 20.362], [8.674, 10.334, 19.998], [6.974, 1.169, 22.859], [10.58, 5.645, 13.503], [5.054, 1.327, 19.025], [10.474, 10.298, 24.325], [1.726, 9.005, 23.955], [5.224, 10.257, 22.374], [1.726, 2.287, 22.568], [7.504, 7.509, 18.929], [0.764, 8.043, 17.549], [5.225, 5.008, 22.374], [6.975, 2.605, 24.385], [6.975, 10.296, 24.33], [5.225, 9.003, 23.958], [8.927, 7.581, 14.423], [8.724, 2.286, 22.568], [3.474, 1.169, 22.86], [2.482, 3.67, 16.476], [1.724, 7.535, 22.567], [3.492, 7.731, 18.862], [10.474, 6.42, 22.86], [5.225, 3.754, 23.957], [8.791, 1.873, 15.789], [6.97, 3.292, 17.15], [5.36, 7.394, 15.889], [9.254, 8.611, 19.104], [8.437, 3.415, 16.292], [9.626, 3.737, 17.428], [0.298, 3.746, 20.034], [4.537, 5.508, 11.716], [3.6, 2.377, 19.334], [9.871, 0.64, 18.173], [9.295, 10.342, 14.26], [3.284, 0.98, 14.295], [1.411, 8.716, 14.509], [1.728, 0.866, 14.068], [2.081, 4.583, 12.142], [2.446, 6.806, 10.775], [1.094, 2.373, 16.968], [10.604, 2.321, 18.561], [4.593, 6.254, 14.978], [3.982, 5.067, 15.94], [5.31, 6.695, 18.83], [1.575, 5.316, 20.067], [10.142, 8.976, 14.244], [3.858, 9.692, 14.704], [10.487, 0.664, 20.682], [5.864, 5.679, 13.936], [9.608, 6.076, 14.877], [6.706, 10.607, 15.684]]}, "run_times": ["melt and quench of 2 cells with the learned potential PET-MAD, 64 runs (172 atoms): 4,335 to 5,712 s each on 4 vCPUs (AMD EPYC).", "r²SCAN relaxation, 128 runs (172 atoms): 114 to 1,247 s each on 16 vCPUs (AMD EPYC, Intel Xeon).", "HSE06 single point, 4 runs (172 atoms): 740 to 2,369 s each on 16 vCPUs (AMD EPYC, Intel Xeon)."]}